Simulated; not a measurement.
{"formula": "KCr(SeO4)2", "space_group": "C2/m", "property": "magnetic ground state among collinear orders", "method": {"name": "r²SCAN", "program": "dft", "known_error": "On insulators without a U in our tests, it told rightly whether a magnet has a net moment or is an antiferromagnet in 124 of 135, missed measured ordered moments by 0.4 μB on average, and gave an order to 9 of 22 that really have none. Its competing phases and elements may have used any of our builds. Put on one zero, their energies agreed within 0.13 meV per atom in nine of ten, but about one magnetic run in fifty ended in another state."}, "notes": ["The moments are spins alone, and a site's is that within a sphere whose radius is about 0.4 of its atom's shortest bond."], "caution": "Some of these results are doubtful; see the notes after them.", "values": {"magnetic_order": "antiferromagnetic", "kind_of_order_is_decided_in_this_method": true, "net_moment_μB_per_formula_unit": 0.0, "site_moments_μB": {"Cr": [2.39, -2.39]}, "list_of_orders": [{"order": "the ground state's order (spins opposed in half of the Cr–Cr pairs at 4.93 Å and none at 7.91 Å)", "energy_meV_per_magnetic_atom": -6.3}, {"order": "spins opposed in half of the Cr–Cr pairs at 4.93 Å and all at 7.91 Å", "energy_meV_per_magnetic_atom": -6.3}, {"order": "spins opposed in all of the Cr–Cr pairs at 4.93 Å and all at 7.91 Å", "energy_meV_per_magnetic_atom": -2.1}, {"order": "spins opposed in all of the Cr–Cr pairs at 4.93 Å and none at 7.91 Å", "energy_meV_per_magnetic_atom": -2.1}, {"order": "parallel spins", "energy_meV_per_magnetic_atom": 0}]}, "structure": {"cell": {"a": 8.261, "b": 5.394, "c": 7.913, "beta": 95.54}, "sites": [["K", "2a", 0, 0, 0], ["Cr", "2c", 0, 0, 0.5], ["Se", "4i", 0.3751, 0, 0.6974], ["O", "4i", 0.2375, 0, 0.5319], ["O", "4i", 0.3109, 0, 0.8834], ["O", "8j", 0.0065, 0.2524, 0.318]], "relaxed_in": "r²SCAN", "starting_structure": "a calculated one, made by putting other elements into a structure from the Materials Project or the Crystallography Open Database and relaxing it with the learned potential PET-OMat"}, "ground_state": {"method": "r²SCAN", "program": "dft", "energy_above_hull_meV_per_atom": 0}, "notes_on_the_results": {"notes": ["By their coarse meshes of k-points, the list's energies can be several meV off.", "Spins are opposed in half of the Cr–Cr pairs at 4.93 Å and in all at 5.39 Å. The spins form alternating (110) layers, 4.5 Å apart.", "This is the lowest state found from seven collinear starts. The list's distances and energies, per Cr, are from rougher runs with fewer k-points, on the structure relaxed from parallel spins. With the full k-points, and relaxed only where that promised a gain, this state lies 6.2 meV per Cr below parallel spins. Relaxing this order promised next to no gain, so its structure is the one to which the parallel start relaxed. The list leaves out further states, from 0.0 up.", "Without a U, the gap in r²SCAN of a compound with moments on an open d shell can be several times too narrow."]}}